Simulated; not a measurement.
{"formula": "Zn2Si2As3P", "space_group": "C2", "property": "relaxed structure and formation energy", "method": {"name": "r²SCAN", "program": "dft", "known_error": "On compounds other than oxides and halides in our tests, it missed measured formation enthalpies by 0.06 eV per atom and volumes by 1.6% on average. Its competing phases and elements may have used any of our builds. Put on one zero, their energies agreed within 0.13 meV per atom in nine of ten, but about one magnetic run in fifty ended in another state."}, "notes": ["A learned potential took the relaxation's first steps, and DFT finished it. No distortion of lower symmetry was looked for, except any that an order of spins or orbitals brings, so the crystal may be unstable against one.", "The hull is built from a list of measured and predicted phases of these elements, in the same method. Most of those were relaxed by a learned potential and then loosely by DFT, which in a few left the potential's cell as it was.", "A label such as As1 counts that element's sites, in the structure's order.", "The formation energy is relative to hcp Zn, diamond Si, black As (not its usual form) and black P (measured enthalpies usually start from red P or else from white P, which lies higher).", "Our list of phases has no other structure of this formula, so none was compared.", "The relaxed crystal is itself among the listed phases, one from the Materials Project.", "The gap in r²SCAN is typically 20 to 30% too narrow, by our tests."], "values": {"formation_energy_eV_per_atom": -0.307, "energy_above_hull_meV_per_atom": 4, "cohesive_energy_eV_per_atom": 3.34, "band_gap_eV": 1.43, "gap_is_direct": true, "least_direct_gap_eV": 1.43, "density_g_per_cm3": 4.42, "volume_Å3_per_atom": 20.78, "magnetic_order": "none", "dimensions_of_bonding": 3, "is_polar": true, "nearest_neighbours_Å": {"Si–P": 2.27, "Si–As": 2.36, "Zn–P": 2.37}, "neighbours": {"Zn": "1 P at 2.37 Å and 3 As (1 at 2.44, 1 at 2.45 and 1 at 2.46 Å) [ZnPAs₃ tetrahedron, angles 106 to 114°]", "Si": "1 P at 2.27 Å and 3 As (2 at 2.36 and 1 at 2.37 Å) [SiPAs₃ tetrahedron]", "As1": "2 Si at 2.37 Å and 2 Zn at 2.46 Å", "As2": "2 Si at 2.36 Å and 2 Zn at 2.44 and 2.45 Å", "P": "2 Si at 2.27 Å and 2 Zn at 2.37 Å"}, "shortest_distances_of_other_pairs_Å": {"Zn–Zn": 3.75, "Zn–Si": 3.78, "Si–Si": 3.79}, "lowest_mixture_of_other_formulas": [{"formula": "ZnSiAs2", "space_group": "I-42d", "share_of_atoms": 0.75, "formation_energy_eV_per_atom": -0.279, "structure_is_from": "the Materials Project"}, {"formula": "ZnSiP2", "space_group": "I-42d", "share_of_atoms": 0.25, "formation_energy_eV_per_atom": -0.404, "structure_is_from": "the Materials Project"}], "energy_above_that_mixture_meV_per_atom": 4}, "structure": {"cell": {"a": 12.112, "b": 5.557, "c": 5.537, "beta": 116.85}, "sites": [["Zn", "4c", 0.1212, 0, 0.8621], ["Si", "4c", 0.1232, 0.514, 0.3786], ["As", "2a", 0, 0.2726, 0], ["As", "4c", 0.2499, 0.7599, 0.2611], ["P", "2b", 0, 0.74, 0.5]], "relaxed_in": "r²SCAN", "before_relaxation": {"source": "a calculated one from the Materials Project", "space_group": "C2", "cell": {"a": 12.246, "b": 5.62, "c": 5.602, "beta": 116.88}, "sites": [["Zn", "4c", 0.1221, 0, 0.8647], ["Si", "4c", 0.1222, 0.5149, 0.3798], ["As", "2a", 0, 0.2735, 0], ["As", "4c", 0.2499, 0.7586, 0.2628], ["P", "2b", 0, 0.7414, 0.5]]}}, "notes_on_the_results": {"notes": ["Through its 3 As and 1 P, Zn shares corners with 4 Zn (Zn–P/As–Zn 104 to 107°) and 8 Si. Through its 3 As and 1 P, Si shares corners with 8 Zn and 4 Si (Si–P/As–Si 111 to 113°).", "No moments survive from a start with parallel spins.", "The band gap is direct, at Γ."]}, "run_times": {"relaxation_and_ground_state": ["r²SCAN single point, 2 runs (8 atoms): 15 s (245 k-points) and 20 s (60 k-points, spin-polarised) on 4 vCPUs (AMD EPYC).", "r²SCAN relaxation (8 atoms, 60 k-points, 5 steps): 17 s on 4 vCPUs (AMD EPYC).", "r²SCAN single point with band energies, 3 runs (8 atoms, 60 k-points): from 10 s (bands at 11 k-points) to 28 s (bands at 115 k-points) on 4 vCPUs (AMD EPYC), summing to 54 s.", "Together these used 7.1 vCPU-minutes."]}}